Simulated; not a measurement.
{"formula": "Ta12WO33", "space_group": "C2", "property": "spin–orbit splittings at the band edges", "method": {"name": "r²SCAN with spin–orbit coupling", "program": "dft", "known_error": "In our tests on 11 semiconductors with no atom heavier than tellurium, r²SCAN's split-off energies were typically 5% under the measured ones (in Carrier and Wei, arXiv:cond-mat/0403409), while its gaps are usually too narrow, and its spin splittings have had only one test against measurement (Sakano et al., arXiv:1205.3005)."}, "notes": ["The bands, and so the gap, were made self-consistent with spin–orbit coupling, with no atom moved.", "Coordinates of k are in the reciprocal axes of the conventional cell.", "The remaining notes are on the crystal's structure and ground state.", "The gap in r²SCAN is typically 20 to 30% too narrow, by our tests."], "structure": {"cell": {"a": 22.39, "b": 3.821, "c": 17.808, "beta": 123.43}, "sites": [["Ta", "4c", 0.0348, -0.001, 0.2861], ["Ta", "4c", 0.0831, 0.0014, 0.6192], ["Ta", "4c", 0.1306, 0.4962, 0.2325], ["Ta", "4c", 0.1339, 0.0076, 0.9549], ["Ta", "4c", 0.2015, 1, 0.5261], ["Ta", "4c", 0.2473, 0.5043, 0.1374], ["W", "2a", 0, 0.7537, 0], ["O", "2b", 0, 0.0017, 0.5], ["O", "4c", 0.0242, 1, 0.6737], ["O", "4c", 0.0341, 0.4984, 0.0986], ["O", "4c", 0.0492, 0.0017, 0.8442], ["O", "4c", 0.0504, 0.4991, 0.2696], ["O", "4c", 0.0721, 0.0049, 0.0132], ["O", "4c", 0.0899, 0.5013, 0.631], ["O", "4c", 0.1058, 0.9982, 0.2309], ["O", "4c", 0.1224, -0.0005, 0.4029], ["O", "4c", 0.1473, 1.0006, 0.5739], ["O", "4c", 0.1493, 0.5053, 0.9905], ["O", "4c", 0.1751, 0.0027, 0.7498], ["O", "4c", 0.1788, 0.5026, 0.1752], ["O", "4c", 0.197, 0.0043, 0.9183], ["O", "4c", 0.2075, 0.4991, 0.3493], ["O", "4c", 0.2218, 0.4998, 0.5188], ["O", "4c", 0.2233, 0.0045, 0.1014]], "relaxed_in": "r²SCAN", "starting_structure": "a guess, made by putting other elements into another crystal's structure, and relaxing or resizing it with learned potentials"}, "values": {"r²SCAN_gap_without_the_coupling_eV": 2.81, "r²SCAN_gap_with_the_coupling_eV": 2.79, "valence_top_at": "near k = (0.17, 0.5, −0.33)", "conduction_bottom_at": "Γ", "valence_spin_splitting_meV": 0, "valence_spin_splitting_coefficient_α_eV_Å": "under 0.05", "conduction_spin_splitting_meV": 0, "conduction_spin_splitting_coefficient_α_eV_Å": "under 0.05"}, "ground_state": {"method": "r²SCAN", "program": "dft", "energy_above_hull_meV_per_atom": 0, "magnetic_order": "none"}, "notes_on_the_results": {"notes": ["Without the coupling, neither edge is a threefold level that lies clear of the other bands, so no split-off energy is given.", "Spins at the valence edge: the band's two branches lie within 1 meV of each other. Near the zone-boundary point k = (0.5, 0.5, −0.5) they have no splitting that is linear in k, or one with a coefficient under 0.05 eV Å.", "Spins at the conduction edge: the band's two branches lie within 1 meV of each other. Near Γ they have no splitting that is linear in k, or one with a coefficient under 0.05 eV Å. The fit gives about 0.029, which is too small to be resolved here."]}, "run_times": {"this_property": ["r²SCAN+SOC single point with band energies (46 atoms, 24 k-points, with a search for the band edges over many further k-points): 4.5 min on 16 vCPUs (AMD EPYC)."]}}